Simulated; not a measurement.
{"formula": "V5O12", "space_group": "C2", "property": "a calculation that gave no result", "of": {"calculation": "magnetocrystalline anisotropy", "settings": {"functional": "r2SCAN", "self-consistent": false}}, "method": {"name": "magnetocrystalline anisotropy, for the crystal as relaxed in r²SCAN+U (U = 1 eV on V)", "program": "dft"}, "notes": ["The remaining notes are on the crystal's structure and ground state.", "r²SCAN+U can choose the wrong magnetic order, or give one to a crystal that really has none.", "A U can give moments to a compound with one d electron that really has none, as it does the metal SrVO₃, and VO₂, whose ions really pair."], "caution": "The crystal's structure or ground state is in some doubt; see the notes after the results.", "structure": {"cell": {"a": 5.37, "b": 8.171, "c": 8.945, "beta": 95.15}, "sites": [["V", "2a", 0, 0, 0], ["V", "2a", 0, 0.3849, 0], ["V", "2b", 0, 0.8193, 0.5], ["V", "4c", 0.2083, 0.1686, 0.2809], ["O", "4c", 0.048, 0.1911, 0.8678], ["O", "4c", 0.0487, 0.6859, 0.3569], ["O", "4c", 0.1141, 0.0131, 0.3745], ["O", "4c", 0.166, 0.5182, 0.888], ["O", "4c", 0.1779, 0.331, 0.4018], ["O", "4c", 0.1841, 0.862, 0.8965]], "relaxed_in": "r²SCAN+U (U = 1 eV on V)", "starting_structure": "a calculated one from the Alexandria database"}, "ground_state": {"method": "r²SCAN+U", "program": "dft", "energy_above_hull_meV_per_atom": 109, "magnetic_order": "ferromagnetic", "kind_of_order_is_decided_in_this_method": false}, "notes_on_the_results": {"notes": ["The anisotropy is not settled, since second variation couldn't be solved, and self-consistent runs alone aren't made for an order of so low a symmetry. The finest k-mesh has 75 points, with a smearing of 0.05 eV.", "The remaining notes are on the crystal's structure and ground state.", "Another structure of this formula, one from the Materials Project in space group P2_1/c, lies 81 meV per atom below the crystal.", "The magnetic order is undecided, since the lowest states are too close to rank with confidence."]}, "run_times": {"this_calculation": ["r²SCAN single point with force-theorem magnetic anisotropy, stopped by an error (17 atoms, 75 k-points, spin-polarised): 47 s on 16 vCPUs (AMD EPYC).", "r²SCAN single point (17 atoms, 75 k-points, spin-polarised): 62 s on 4 vCPUs (AMD EPYC).", "pymatgen, Ewald sums of magnetic dipoles: 1 s on 4 vCPUs (AMD EPYC).", "Together these used 17 vCPU-minutes."]}}